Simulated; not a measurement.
{"formula": "K3TlCr2O8", "space_group": "P-3m1", "property": "refractive index and optical absorption", "method": {"name": "r²SCAN by independent particles, moved to HSE06's gap, without excitons, local fields, phonons or spin–orbit coupling", "program": "dft", "known_error": "In our tests on 54 crystals with direct gaps over 1.2 eV, it missed the refractive index measured below the gap by 3% on average, while Abbe numbers were about a quarter too high, and absorption near the edge was often only half the measured."}, "notes": ["If p, d or f levels of Tl form a band edge, spin–orbit coupling mixes them, which can brighten a weak or forbidden transition, though not one that parity forbids.", "The chromate ion also absorbs light below this gap, by an excitation within the ion, so the gap is no edge of absorption. The onsets and the Abbe number are then too high, and the index too low.", "The onsets share the error of HSE06's gap. We have no test on chromates, and in our tests on 35 oxides of other early transition metals with wide gaps, HSE06 lay 1.0 eV above the measured edge of absorption on average.", "Coordinates of k are in the reciprocal axes of the conventional cell.", "The remaining notes are on the crystal's structure and ground state.", "In a chromate or an alkali metal's vanadate, the gap in r²SCAN can be too wide, as four were by 15 to 23% in our tests."], "caution": "Some of these results are doubtful; see the notes after them.", "values": {"refractive_index_at_long_wavelengths": 1.97, "electronic_permittivity": 3.89, "refractive_index_at_589_nm": 2.07, "birefringence_at_long_wavelengths": 0.012, "birefringence_at_589_nm": 0.002, "abbe_number": 12, "onset_of_direct_absorption_at_1_per_μm_eV": 3.6, "onset_above_band_gap_eV": 0.11, "onset_of_direct_absorption_at_10_per_μm_eV": 3.6, "direct_absorption_at_589_nm_per_μm": 0, "efficiency_of_an_ideal_solar_cell_0.5_μm_thick_by_direct_absorption_percent": 0.8}, "structure": {"cell": {"a": 5.933, "c": 8.213}, "sites": [["K", "1a", 0, 0, 0], ["K", "2d", "1/3", "2/3", 0.3072], ["Tl", "1b", 0, 0, 0.5], ["Cr", "2d", "1/3", "2/3", 0.8003], ["O", "2d", "1/3", "2/3", 0.9976], ["O", "6i", 0.1824, 0.8176, 0.7316]], "relaxed_in": "r²SCAN", "starting_structure": "a calculated one from the Alexandria database"}, "ground_state": {"method": "r²SCAN", "program": "dft", "energy_above_hull_meV_per_atom": 44, "magnetic_order": "none"}, "notes_on_the_results": {"notes": ["Every transition is moved up by 0.85 eV, which makes the least direct gap 3.60 eV, as in HSE06. The band gap in HSE06 is 3.49 eV, and without phonons nothing is absorbed between the two.", "The transition across r²SCAN's least direct gap, at a point near k = (0.39, 0.22, 0.47), is weak: its Kane energy 2|p|²/m is 0.48 eV, as a mean over polarisations (0.66 across c and 0.11 along c). The first transition at that point whose mean Kane energy is 1 eV or more lies 1.61 eV higher. But absorption is strong just above that gap, so the transition across the least direct gap doesn't describe the edge.", "Up to 11 eV, the mean ε₂, smoothed by 0.1 eV, has 5 peaks, of which the lowest in energy and the most prominent are 3.5 at 3.7 eV, 6.2 at 4.6 eV, 4.3 at 6.5 eV and 5.9 at 7.6 eV.", "Spin–orbit coupling, which is left out, narrows the least direct gap by 0.09 eV, and may move the onsets by as much."]}, "run_times": {"this_property": ["HSE06 single point with band energies (14 atoms, 36 k-points, bands at 4 k-points): 15 s on 16 vCPUs (Intel Xeon).", "r²SCAN single point with independent-particle optics (14 atoms, 100 k-points, 118 bands, k·p interpolation between the k-points): 53 s on 4 vCPUs (Intel Xeon).", "r²SCAN single point with independent-particle optics (14 atoms, 100 k-points, 1 k-point for the optics, 35 empty bands): 19 s on 4 vCPUs (Intel Xeon).", "Together these used 8.8 vCPU-minutes."]}}